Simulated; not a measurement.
{"formula": "Y3NiAl3Sn2", "space_group": "P-62m", "property": "plasma frequency and Fermi velocity", "method": {"name": "r²SCAN", "program": "The DFT code and BoltzTraP2 26.3.1", "known_error": "In our tests on 28 metals, its plasma frequencies missed the measured ones by 13% in the median and were mostly too high, most of all in the magnets Fe and FeSn, at 1.7 and 2.6 times the measured."}, "notes": ["BoltzTraP2 interpolated the bands from 96 irreducible k-points. The sums over the Fermi surface are at 300 K, without spin–orbit coupling. The plasma frequency is Drude's, unscreened. All electrons are taken to have one mean free path λ, which isn't calculated. Correlations that make electrons heavier are left out."], "values": {"plasma_frequency_eV": 3.27, "rms_fermi_velocity_1e5_m_per_s": 4.0, "resistivity_times_mean_free_path_1e-16_ohm_m2": 20.8, "lowest_plasma_frequency_eV": 2.9, "highest_plasma_frequency_eV": 3.45, "resistivity_times_mean_free_path_along_best_axis_1e-16_ohm_m2": 18.7, "resistivity_times_mean_free_path_along_worst_axis_1e-16_ohm_m2": 27.1}, "structure": {"cell": {"a": 7.235, "c": 4.267}, "sites": [["Y", "3f", 0.385, 0, 0], ["Ni", "1a", 0, 0, 0], ["Al", "3g", 0.7831, 0, 0.5], ["Sn", "2d", "1/3", "2/3", 0.5]], "relaxed_in": "r²SCAN", "starting_structure": "a calculated one from the Alexandria database"}, "ground_state": {"method": "r²SCAN", "program": "dft", "energy_above_hull_meV_per_atom": 52, "magnetic_order": "none"}, "notes_on_the_results": {"notes": ["The plasma frequency is 3.45 eV in the ab plane and 2.90 along c, with a root mean square of 3.27. On their own k-mesh, these sums have 0.55 states per eV and atom at the Fermi level.", "The resistivity times λ is 18.7 × 10⁻¹⁶ Ω m² in the ab plane and 27.1 along c, with a harmonic mean of 20.8."]}, "run_times": {"this_property": ["r²SCAN single point with band energies, 2 runs (9 atoms, 324 k-points): 19 s (bands at 48 k-points) and 21 s (bands at 96 k-points) on 4 vCPUs (AMD EPYC).", "r²SCAN single point with band energies (9 atoms, 324 k-points, bands at 320 k-points): 15 s on 16 vCPUs (AMD EPYC).", "BoltzTraP2, band interpolation and Boltzmann transport, 2 runs (9 atoms, 5 bands): 4 s (48 irreducible k-points) and 4 s (96 irreducible k-points) on 4 vCPUs (Intel Xeon).", "Together these used 7.2 vCPU-minutes."]}}